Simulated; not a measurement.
{"formula": "Rb2NiPu3O12", "space_group": "P-1", "property": "relaxed structure and formation energy", "method": {"name": "r²SCAN+U (U = 2.4 eV on Ni and 1 eV on Pu)", "program": "dft", "known_error": "On 18 oxides and halides of Np and Pu in our tests, each left out of the fit of its elements' energies, it missed measured formation enthalpies by 0.04 eV per atom on average, but, partly against estimated enthalpies, it put some halides 0.05 to 0.27 too low."}, "notes": ["A learned potential took the relaxation's first steps, and DFT finished it. No distortion of lower symmetry was looked for, except any that an order of spins or orbitals brings, so the crystal may be unstable against one.", "The values with spin–orbit coupling rest on a further run, with no atom moved and the spins started along c. All the others leave it out.", "The hull is built from a list of measured and predicted phases of these elements, in the same method. Most of those were relaxed by a learned potential and then loosely by DFT, which in a few left the potential's cell as it was.", "The energies of the metals with a U, and of O₂, F₂ and Cl₂, each have a shift that is fitted to measured formation enthalpies.", "The density takes Pu's mass number as 244.", "A label such as Pu1 counts that element's sites, in the structure's order.", "The formation energy is relative to bcc Rb, Ni's fitted energy, Pu's fitted energy and O₂'s fitted energy.", "The moments on plutonium are the spins alone, without the orbital moment, which opposes the spin and is usually as large or larger. The real moments on plutonium, and their order, may be quite different, or they may vanish.", "Plutonium has no stable isotope, so this crystal is radioactive.", "The formation energy isn't corrected for spin–orbit coupling.", "In our tests on oxides, the gap in r²SCAN with a U missed measured ones by 0.5 eV on average, and was about as often too wide as too narrow.", "With spin–orbit coupling a gap in r²SCAN+U is usually too narrow, so it needn't be nearer the real one than the gap without.", "r²SCAN+U can choose the wrong magnetic order, or give one to a crystal that really has none.", "With a U, an order of the d orbitals can distort a crystal far more than it really does."], "caution": "Some of these results are doubtful; see the notes after them.", "structure": {"cell": {"a": 7.227, "b": 7.304, "c": 7.323, "alpha": 65.17, "beta": 64.91, "gamma": 65.2}, "sites": [["Rb", "2i", 0.3673, 0.3822, 0.358], ["Ni", "1a", 0, 0, 0], ["Pu", "1b", 0, 0, 0.5], ["Pu", "1c", 0, 0.5, 0], ["Pu", "1d", 0.5, 0, 0], ["O", "2i", 0.0441, 0.0719, 0.6902], ["O", "2i", 0.0542, 0.6611, 0.6944], ["O", "2i", 0.0693, 0.69, 0.0501], ["O", "2i", 0.3029, 0.9367, 0.3541], ["O", "2i", 0.3171, 0.9503, 0.9239], ["O", "2i", 0.3328, 0.3194, 0.9356]], "relaxed_in": "r²SCAN+U (U = 2.4 eV on Ni and 1 eV on Pu)", "before_relaxation": {"source": "a calculated one from the Alexandria database", "space_group": "R-3m", "cell": {"a": 7.852, "c": 17.521}, "sites": [["Rb", "6c", 0, 0, 0.3736], ["Ni", "3a", 0, 0, 0], ["Pu", "9d", 0.5, 0, 0.5], ["O", "18h", 0.1262, 0.8738, 0.936], ["O", "18h", 0.1293, 0.8707, 0.1928]]}}, "values": {"formation_energy_eV_per_atom": -2.231, "energy_above_hull_meV_per_atom": 82, "band_gap_eV": 1.25, "gap_is_direct": true, "least_direct_gap_eV": 1.25, "density_g_per_cm3": 6.31, "volume_Å3_per_atom": 16.87, "magnetic_order": "ferromagnetic", "kind_of_order_is_decided_in_this_method": true, "net_moment_μB_per_formula_unit": 6.0, "band_gap_with_spin_orbit_eV": 1.01, "dimensions_of_bonding": 3, "is_polar": false, "nearest_neighbours_Å": {"Pu–O": 1.84, "Ni–O": 2.0, "Rb–O": 3.19}, "neighbours": {"Rb": "9 O at 3.19 to 3.49 Å [4 more O at 3.82 to 3.92 Å]", "Ni": "6 O (2 at 2.00, 2 at 2.01 and 2 at 2.02 Å) [NiO₆ octahedron, angles 86 to 94°]", "Pu1": "6 O (2 at 1.86, 2 at 1.93 and 2 at 2.24 Å) [PuO₆ octahedron, uneven bonds]", "Pu2": "6 O (2 at 1.86, 2 at 1.99 and 2 at 2.16 Å) [PuO₆ octahedron, uneven bonds]", "Pu3": "6 O (2 at 1.84, 2 at 2.08 and 2 at 2.32 Å, the nearest two 180° apart) [PuO₆ octahedron, uneven bonds, angles 86 to 94°]", "O1, O3 and O5": "1 Pu at 1.84 to 1.86 Å, 1 Ni at 2.00 to 2.02 Å and 1 Rb at 3.25 to 3.39 Å", "O2 and O4": "2 Pu (1 at 1.93 to 1.99 and 1 at 2.24 to 2.32 Å) (133 to 137° apart) and 2 Rb at 3.31 to 3.49 Å", "O6": "2 Pu at 2.08 and 2.16 Å (135° apart) and 2 Rb at 3.19 and 3.43 Å"}, "shortest_distances_of_other_pairs_Å": {"Ni–Pu": 3.61, "Pu–Pu": 3.9}, "lowest_mixture_of_other_formulas": [{"formula": "Rb2Pu2O7", "space_group": "P-1", "share_of_atoms": 0.611, "formation_energy_eV_per_atom": -2.572, "structure_is_by_analogy": true}, {"formula": "PuO2", "space_group": "Fm-3m", "share_of_atoms": 0.167, "formation_energy_eV_per_atom": -3.613, "structure_is_from": "the Materials Project"}, {"formula": "Ni7O8", "space_group": "Fm-3m", "share_of_atoms": 0.119, "formation_energy_eV_per_atom": -1.166, "structure_is_from": "our own calculations"}, {"formula": "O2", "share_of_atoms": 0.103}], "energy_above_that_mixture_meV_per_atom": 82}, "notes_on_the_results": {"notes": ["The crystal's relaxation began in space group R-3m with 18 atoms in the primitive cell, and didn't keep that symmetry.", "Through its 6 O, Ni shares corners with 6 Pu. Through its 6 O, each Pu shares corners with 2 Ni and 4 Pu (Pu–O–Pu 133 to 137°). That count leaves out Rb.", "No other structure of this formula was found to lie lower.", "Occupations of the d and f shells' natural orbitals, out of 1 for each spin, with U = 2.4 eV on Ni and 1 eV on Pu: Ni, majority 0.99 × 3, 0.98, 0.97 and minority 0.99 × 3, 0.15 × 2; Pu3, majority 0.99, 0.97, 0.63, 0.38, 0.29, 0.21, 0.17 and minority 0.47, 0.27, 0.20, 0.14, 0.13, 0.07, 0.00; Pu2, majority 0.99, 0.61, 0.49, 0.42, 0.27, 0.25, 0.20 and minority 0.48, 0.35, 0.25, 0.22, 0.19, 0.17, 0.00; Pu1, majority 0.99, 0.62, 0.55, 0.31, 0.26 × 2, 0.22 and minority 0.48, 0.41, 0.24, 0.21, 0.20, 0.17, 0.00. These 5f orbitals are found without spin–orbit coupling, which would mix them, so the real states are combinations of them.", "The electrons with a U may settle in several states, and this is the lowest that a search found in this cell. The orbitals with a U have less symmetry than the starting structure, and the atoms were free to follow.", "The band gap is direct, at the zone-boundary point k = (0.5, 0.5, 0.5). Both edges of the gap belong to the majority spin. The conduction bands are as low at Γ, to within 0.01 eV. Here k is in the reciprocal axes of the conventional cell."]}, "run_times": {"relaxation_and_ground_state": ["The learned potential PET-OMat, first guess at the structure, which DFT may not use (18 atoms): 13 s on 4 vCPUs (AMD EPYC).", "r²SCAN+U single point, 8 runs (18 atoms, 3×3×3 k-mesh, spin-polarised): 32 s to 7.8 min each on 4 vCPUs (Intel Xeon), summing to 32 min.", "r²SCAN+U single point, 47 runs: from 9 s (18 atoms, 3×3×3 k-mesh, spin-polarised, light settings) to 2.6 min (36 atoms, 72 k-points, spin-polarised) on 16 vCPUs, summing to 25 min.", "r²SCAN+U search for the lowest filling of the orbitals, 3 runs (18 atoms, spin-polarised, light settings): from 43 s (12 k-points) to 4.2 min (2×2×2 k-mesh) on 4 vCPUs, summing to 8.2 min.", "r²SCAN+U relaxation, 5 runs (18 atoms, spin-polarised): from 93 s (5×5×5 k-mesh, 2 steps) to 8.5 min (4×4×4 k-mesh, 16 steps) on 16 vCPUs, summing to 24 min.", "r²SCAN+U single point, with its SCF unconverged (18 atoms, 3×3×3 k-mesh, light settings): 64 s on 4 vCPUs (AMD EPYC).", "r²SCAN+U single point with band energies, 3 runs (18 atoms, spin-polarised): from 41 s (3×3×3 k-mesh, bands at 14 k-points) to 2.8 min (144 k-points, bands at 68 k-points) on 16 vCPUs, summing to 4.7 min.", "r²SCAN+U+SOC single point with band energies, 2 runs (18 atoms, 3×3×3 k-mesh): 3.8 min (bands at 14 k-points) and 27 min (with a search for the band edges over many further k-points) on 16 vCPUs (Intel Xeon).", "Together these used 25 vCPU-hours."]}}